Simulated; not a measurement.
{"formula": "Sr6Cu(CN2)2N3", "space_group": "P2_1/c", "property": "effective masses", "method": {"name": "r²SCAN without spin–orbit coupling or phonons, as the bare bands' conductivity masses, averaged over each edge's carriers at 300 K", "program": "The DFT code and BoltzTraP2 26.3.1", "known_error": "We have no test on bands as narrow as its holes', whose masses depend strongly on the functional, and whose real carriers often hop as small polarons, while in our tests the electrons' masses of 12 semiconductors were 8% off HSE06's."}, "notes": ["A carrier's mass is the harmonic mean over directions.", "The distance to the next band is the least at one k-point, among the states within 0.1 eV of the edge.", "Values are capped at 50 mₑ. A heavier mass is only rough, and the interpolation's noise can make it far too light.", "Coordinates of k are in the reciprocal axes of the conventional cell.", "The remaining notes are on the crystal's structure and ground state.", "The gap in r²SCAN is typically 20 to 30% too narrow, by our tests."], "structure": {"cell": {"a": 3.847, "b": 9.885, "c": 14.662, "beta": 92.04}, "sites": [["Sr", "4e", 0.0075, 0.0723, 0.6092], ["Sr", "4e", 0.467, 0.2458, 0.4446], ["Sr", "4e", 0.4683, 0.1022, 0.1666], ["Cu", "2a", 0, 0, 0], ["C", "4e", 0.1703, 0.7282, 0.7165], ["N", "2d", 0.5, 0, 0.5], ["N", "4e", 0.0142, 0.6683, 0.1924], ["N", "4e", 0.021, 0.6706, 0.4445], ["N", "4e", 0.3554, 0.6327, 0.7416]], "relaxed_in": "r²SCAN", "starting_structure": "a calculated one from the Open Quantum Materials Database"}, "values": {"electron_mass_mₑ": 1.0, "electron_masses_by_direction_mₑ": {"normal to the bc plane": 0.59, "along b": 0.99, "along c": 4.2}, "electron_density_of_states_mass_mₑ": 1.2, "effective_density_of_conduction_states_at_300_K_per_cm3": 3.4e+19, "conduction_bottom_at": "zone-boundary point k = (0.5, 0, 0)", "distance_to_the_next_conduction_band_eV": 0.0, "hole_mass_mₑ": 9.8, "hole_masses_by_direction_mₑ": {"along a": 3.8, "along b": 28, "normal to the ab plane": "over 50"}, "hole_density_of_states_mass_mₑ": 13, "effective_density_of_valence_states_at_300_K_per_cm3": 1.2e+21, "valence_top_at": "zone-boundary point k = (0.5, 0, 0)", "distance_to_the_next_valence_band_eV": 0.0}, "ground_state": {"method": "r²SCAN", "program": "dft", "energy_above_hull_meV_per_atom": 0, "magnetic_order": "none"}, "notes_on_the_results": {"notes": ["Holes, whose edge lies at the zone-boundary point k = (0.5, 0, 0): 3.77 mₑ along a, 28.3 along b and 140 normal to the ab plane, with a harmonic mean of 9.75. Their density-of-states mass, with all bands and valleys, is 13.1 mₑ. At the edge's own wavevector, the next band lies 0.02 eV lower. Among the states within 0.1 eV of the edge, that vertical distance falls to zero."]}, "run_times": {"this_property": ["r²SCAN single point with band energies, 6 runs (32 atoms, 20 k-points): from 11 s (bands at 12 k-points) to 79 s (bands at 320 k-points) on 16 vCPUs (AMD EPYC), summing to 4.0 min.", "BoltzTraP2, band interpolation and Boltzmann transport (32 atoms, 10 bands, 486 irreducible k-points): 19 s on 4 vCPUs (AMD EPYC).", "Together these used 64 vCPU-minutes."]}}